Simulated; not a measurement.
{"step": "CH3C(CH)(CH3)NH2* + O* → CH3C(C)(CH3)NH2* + OH*", "face": "Mo(110)", "about": "Part of a network of reactions for the thermal atomic layer deposition of Mo on itself. The slab was cut from the crystal at rev-vdW-DF2's lattice (a = 3.149 Å), and is 6.7 Å thick, with its lowest 50% of atoms held. In rev-vdW-DF2's tests of this slab with Cl, CO and an adatom, a finer k-mesh than the energies' moved an energy of adsorption by up to 0.03 eV (1.5%), a wider cell (where the site was the same) by 0.02 eV (0.8%), and more held layers by 0.02 eV (0.9%), where the percentages are of those energies' mean size. ", "method": "Plane-wave PAW DFT in our DFT code. rev-vdW-DF2 made the structures and vibrations, from starts that learned potentials proposed, and r²SCAN+rVV10, optB88-vdW and RPBE are single points on those structures. optB88-vdW is close kin to rev-vdW-DF2, so their agreement shows little, and RPBE has no dispersion, so it binds large fragments too weakly. A star marks what is adsorbed. Each fragment is alone in its cell on a clean face, where a film that grows is crowded and rough. Energies are electronic, with no zero-point energy unless they say so. The slab is Mo64, with its lowest 32 atoms held, in a cell of 1.12 nm² by 25 Å, with a dipole correction. Its k-mesh is 2×2 shifted for structures and 3×3 for energies, which are extrapolated from a Gaussian smearing of 0.2 eV. Each energy had a search for lower electronic states. rev-vdW-DF2's also tested for a magnet, and the other methods have spin only where it found one. Wavenumbers are with the slab held still, so by the reduced mass the stretch of a bond to one of its atoms is too low, by up to about half where that atom is much the lighter. Reactants and products are each at their lowest found, and apart, from runs that aren't among those timed here. Atoms count as bonded within 1.22 times the sum of their covalent radii plus 0.1 Å, and hollows of different stacking aren't told apart.", "search": "The learned potential PET-MAD began 18 scans and 40 guesses with the bonds half made, and refined the lowest, which it also tried at 24 other places. Another learned potential climbed from 32 copies of the lowest tops. DFT tried 3 of the lowest paths, and a lower one may exist. Moves between sites and conformers are taken to be faster than the step. One calculator jumped between all these structures, which is the likely cause of any warning on its trajectory's energy.", "known_errors": ["Against 15 barriers of small molecules on Ru, Rh, Ir and NiAl, derived from measurements (three are those of functionals that match molecular beams, one of them RPBE), the mean absolute error was 0.41 eV (46% of the mean size) in rev-vdW-DF2, 0.50 (55%) in r²SCAN+rVV10, 0.35 (39%) in optB88-vdW and 0.16 (18%) in RPBE. On average rev-vdW-DF2 put the 7 from the gas 0.56 eV (77%) too low, the 5 splittings on the surface 0.29 eV (31%) too low and the 3 recombinations 0.28 eV (22%) too high. In rev-vdW-DF2, 29 differences between them of over 0.2 eV (0.87 on average) were 58% off, and 86% had the right sign. So rev-vdW-DF2 missed our pass mark (0.2 eV and 25%, with differences under 50% off and 85% right in sign). RPBE met it. Trends between faces are barely tested. No measured case had a halogen, a precursor or a large ligand, or was on Mo or a silicide.", "A random 162 steps were searched again on PET-MAD alone, about three times as hard and from another seed. In rev-vdW-DF2 its top was over 0.1 eV lower (about 14% of a typical barrier) in 24, and that much higher in 11. Only 10 of the lower ones were converged saddles that lead to the products, and those were at most 0.5 eV lower.", "As a test of the program alone, VASP made r²SCAN+rVV10 single points on the same structures for 1099 steps of smaller fragments without spin. Its barriers differed from our DFT code's by a mean 0.004 eV (0.6% of their mean size), and by at most 0.03."], "outcome": "The top is a saddle that was converged on DFT's forces, with a negative curvature along its mode. DFT relaxations from its two sides gave the structures before and after it. Those could stop at 0.05 eV/Å, so either may be a shelf and no true minimum.", "top_above_the_reactants_eV": {"rev-vdW-DF2": 1.3, "r²SCAN+rVV10": 1.34, "optB88-vdW": 1.35, "RPBE": 1.31, "range": "0.05 eV, 4% of their mean size (0.05 eV without RPBE)"}, "reaction_energy_eV": {"rev-vdW-DF2": 0.58, "r²SCAN+rVV10": 0.53, "optB88-vdW": 0.61, "RPBE": 0.57, "range": "0.08 eV, 14% of their mean size (0.08 eV without RPBE)", "signs": "agree"}, "rates": {"about": "By transition-state theory, at kT/h over the highest in free energy of the top and the two sides, with no tunnelling, diffusion or count of equivalent paths. Where two fragments meet, a constant is per site, and is to be multiplied by both coverages. The adsorbate's atoms vibrate harmonically on a rigid slab, with imaginary modes and those under 50 cm⁻¹ raised to that, which understates the entropy of what is loosely bound.", "°C": [200, 300, 400], "forward": {"rev-vdW-DF2_zero_point_change_to_the_top_eV": -0.12, "rev-vdW-DF2_prefactor_over_the_top_at_300_°C_per_s": "9.9e+12", "log10_rate_constant_per_s": {"rev-vdW-DF2": [0.5, 2.7, 4.3], "r²SCAN+rVV10": [0.0, 2.4, 4.0], "optB88-vdW": [-0.1, 2.2, 3.9], "RPBE": [0.3, 2.6, 4.2], "range": [0.6, 0.5, 0.4], "range_without_RPBE": [0.6, 0.5, 0.4]}}, "backward": {"rev-vdW-DF2_zero_point_change_to_the_top_eV": -0.15, "rev-vdW-DF2_prefactor_over_the_top_at_300_°C_per_s": "6.8e+12", "log10_rate_constant_per_s": {"rev-vdW-DF2": [6.8, 7.9, 8.6], "r²SCAN+rVV10": [5.8, 7.1, 8.0], "optB88-vdW": [6.5, 7.6, 8.4], "RPBE": [6.5, 7.6, 8.4], "range": [1.0, 0.8, 0.6], "range_without_RPBE": [1.0, 0.8, 0.6]}}}, "in_rev-vdW-DF2": {"apart": {"CH3C(CH)(CH3)NH2*": "C to 3 Mo; H to 1 Mo; N to 1 Mo", "O*": "O to 3 Mo", "CH3C(C)(CH3)NH2*": "C to 4 Mo; N to 1 Mo", "OH*": "O to 3 Mo"}, "along_the_path": {"before": {"eV_against_the_top_on_the_structures_mesh": -1.02, "parting_C1–H2_Å": 1.16, "forming_H2–O15_Å": 2.67, "bonded": "C to 3 Mo; H to 1 Mo; N to 1 Mo; O to 3 Mo"}, "top": {"eV_against_the_top_on_the_structures_mesh": 0.0, "parting_C1–H2_Å": 1.54, "forming_H2–O15_Å": 1.21, "bonded": "C to 3 Mo; H to 1 Mo; N to 1 Mo; O to 3 Mo"}, "after": {"eV_against_the_top_on_the_structures_mesh": -0.54, "parting_C1–H2_Å": 3.54, "forming_H2–O15_Å": 0.98, "bonded": "C to 4 Mo; N to 1 Mo; O to 2 Mo"}}, "at_the_top": {"bonds_to_the_slab_Å": {"C1–Mo(s)": [2.07, 2.2, 2.24], "H2–Mo(s)": [2.04], "N12–Mo(s)": [2.27], "O15–Mo(s)": [2.11, 2.12, 2.27]}, "own_bonds_Å": {"C1–C3": 1.53, "C3–C4": 1.53, "C3–C8": 1.53, "C3–N12": 1.51, "H2–O15": 1.21}, "bader_charge_e": -1.6, "bader_charges_e": {"C1": -0.95, "C3": 0.32, "C4": 0.01, "C8": 0.01, "N12": -1.03, "O15": -1.13}, "work_function_eV": {"clean": 4.84, "with_it": 3.96}, "d_band_centre_of_the_bonded_atoms_when_clean_eV": -0.21, "largest_move_of_a_slab_atom_Å": 0.2, "wavenumbers_cm-1": "1345i 64 78 115 203 225 262 271 292 319 361 385 398 448 469 511 543 567 767 821 888 911 942 969 975 1021 1137 1174 1245 1344 1362 1377 1413 1426 1439 1445 1546 2903 2926 2972 2993 3011 3017 3326 3412", "structure_Å": "C1 0.00 0.00 1.45; H2 -1.53 -0.04 1.64; C3 0.65 0.27 2.81; C4 1.06 -1.02 3.53; H5 0.18 -1.64 3.73; H6 1.56 -0.79 4.49; H7 1.74 -1.62 2.90; C8 -0.23 1.13 3.72; H9 -1.17 0.61 3.94; H10 0.28 1.35 4.67; H11 -0.49 2.08 3.21; N12 1.89 1.04 2.43; H13 2.75 0.56 2.70; H14 1.91 1.99 2.83; O15 -2.70 0.12 1.39; Mo(s) -0.22 -1.53 0.07; Mo(s) -1.21 1.21 0.06; Mo(s) 1.49 1.12 0.20; Mo(s) -2.96 -1.50 0.05; Mo(s) -3.98 1.14 0.05"}}, "run_times": ["a search for a fragment's poses with the learned potential PET-MAD (78 atoms): 476 s on 16 vCPUs (AMD EPYC).", "a search for a step's saddles with the learned potential PET-MAD (79 atoms): 1,159 s on 16 vCPUs (AMD EPYC).", "rev-vdW-DF2 search for a saddle and its ends in our DFT code, with the learned potential PET-MAD choosing the steps, 2 runs (79 atoms): 480 to 916 s each on 16 vCPUs (AMD EPYC).", "rev-vdW-DF2 relaxation of a slab in our DFT code (64 atoms): 29 s on 16 vCPUs (AMD EPYC).", "rev-vdW-DF2 single point on a slab in our DFT code, with a search for lower electronic states, 3 runs (64 to 79 atoms): 20 to 392 s each on 16 vCPUs (AMD EPYC).", "r²SCAN+rVV10 single point on a slab in our DFT code, with a search for lower electronic states, 2 runs (64 to 79 atoms): 166 to 214 s each on 16 vCPUs (AMD EPYC).", "optB88-vdW single point on a slab in our DFT code, with a search for lower electronic states, 2 runs (64 to 79 atoms): 41 to 75 s each on 16 vCPUs (AMD EPYC).", "RPBE single point on a slab in our DFT code, with a search for lower electronic states, 2 runs (64 to 79 atoms): 45 to 77 s each on 16 vCPUs (AMD EPYC).", "searches for saddles and their ends with a learned potential, and not DFT (79 atoms): 15 s on one shared H100.", "rev-vdW-DF2 force constants of an adsorbate by finite differences in our DFT code, 3 runs (79 atoms): 572 to 672 s each on 16 vCPUs (AMD EPYC)."]}